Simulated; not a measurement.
{"formula": "AgCrTiS4", "space_group": "I2_12_12_1", "property": "lattice thermal conductivity", "of": {"temperature_K": 600}, "method": {"name": "the phonons' Boltzmann equation with three-phonon, four-phonon and isotope scattering but none by spins, and wave-like tunnelling between branches, on forces from r²SCAN", "program": "The DFT code, phono3py 4.13 and FourPhonon 1.3, with our own scripts for the force constants", "known_error": "In our tests near 300 K, some in PBEsol, crystals that were too anharmonic for this method or had imaginary modes came out at 0.3 to 4 times the measured value."}, "notes": ["The crystal is taken as perfectly ordered, and any mixing of its elements on one kind of site, as in a solid solution, would usually lower the conductivity, and greatly if their masses differ widely.", "The forces are those of the antiferromagnetic state that was calculated, at 0 K. Heat that the spins carry is left out, and so is their scattering of phonons. That scattering would lower the lattice's part, above all where the spins are disordered. In our test at 300 K, MnF₂, MnO and MnTe, and NiO and Fe₂O₃ with a U, came out at 0.7 to 1.4 times their measured conductivities, but Cr₂O₃ at 3.4 times.", "An element's sites are numbered in the order in which the structure lists them.", "Wavevectors q are in the reciprocal axes of the conventional cell.", "The remaining notes are on the crystal's structure and ground state.", "r²SCAN can choose the wrong magnetic order, or give one to a crystal that really has none."], "caution": "Some of these results are doubtful; see the notes after them.", "structure": {"cell": {"a": 7.219, "b": 7.323, "c": 10.188}, "sites": [["Ag", "4c", 0, 0.25, 0.1273], ["Cr", "4a", 0.4984, 0, 0.25], ["Ti", "4b", 0.25, 0.766, 0], ["S", "8d", 0.003, 0.4764, 0.5114], ["S", "8d", 0.2201, 0.2516, 0.7376]], "relaxed_in": "r²SCAN", "starting_structure": "a calculated one from the Materials Project"}, "values": {"conductivity_W_per_m_K": null}, "ground_state": {"method": "r²SCAN", "program": "dft", "energy_above_hull_meV_per_atom": 4, "magnetic_order": "antiferromagnetic"}, "notes_on_the_results": {"notes": ["The conductivity isn't settled, since at 600 K the calculated widths of its phonons are on average 8.4% of their frequencies, and we trust this perturbation theory only up to 8%. The fitted force constants give no imaginary phonon.", "The solution itself came to 1.24 W/(m K), as a mean over directions. That and the figures below may be far off, and count as no values. In our tests, crystals that were too anharmonic mostly came out at 0.4 to 0.9 times their measured conductivities, but CuI at 4 times. The force constants were fitted to the forces in 50 randomly displaced supercells, without the long-range forces of Born charges, for which the crystal's gap in r²SCAN is too narrow.", "By direction, the solution came to 1.37 W/(m K) along a, 1.25 along b and 1.08 along c.", "The heat capacity is 2.10 MJ/(m³ K). In displacements as large as classical thermal motion's, the cubic forces are 27% of the harmonic ones. The strongest bonds set that figure, which says little of a loosely held atom. Over all the modes, most of which carry little heat, the phonons' widths are on average 8.4% of their frequencies. Four-phonon collisions make 20% of the scattering of those that carry the heat.", "Half of the heat is carried by phonons below 42 cm⁻¹, and nine tenths below 150, in a spectrum that reaches 392. Half is carried by free paths of over 9.6 nm, in modes that hold 0.82% of the heat capacity. Half is carried by phonons that are faster than 2.1 km/s, and half by those that live longer than 4.5 ps. These medians follow whichever modes still carry the heat, so more scattering can raise them.", "By frequency, in steps of 25 cm⁻¹ from zero, the shares of the heat are 24, 38, 10, 5, 8, 6, 2, 2 and 3%, with 3% above 225. By branch, counted from the lowest at each wavevector, the first 6 carry 24, 32, 14, 2, 1 and 0%, and the other 36 together 27%.", "These are the 8 modes with the largest shares of the heat on this mesh of 630 wavevectors, each with its number of equivalent wavevectors, its frequency, speed and lifetime, and their joint share: branch 3 at q = (0, 0, 1/5), ×2, 33 cm⁻¹, 4.9 km/s, 14 ps, 4.1%; branch 2 at q = (0, 0, 1/5), ×2, 20 cm⁻¹, 2.5 km/s, 37 ps, 2.8%; branch 2 at q = (1/9, 0, 0), ×2, 14 cm⁻¹, 2.6 km/s, 48 ps, 2.6%; branch 3 at q = (0, 1/7, 0), ×2, 35 cm⁻¹, 5.1 km/s, 8.3 ps, 2.5%; branch 2 at q = (0, 1/7, 0), ×2, 18 cm⁻¹, 2.6 km/s, 32 ps, 2.5%; branch 1 at q = (1/9, 0, 0), ×2, 10 cm⁻¹, 2.2 km/s, 50 ps, 1.9%; branch 3 at q = (1/9, 0, 1/5), ×4, 43 cm⁻¹, 4.7 km/s, 4.5 ps, 1.8%; branch 2 at q = (1/9, 1/7, 0), ×4, 23 cm⁻¹, 2.5 km/s, 16 ps, 1.8%. The modes nearest Γ also stand for the longer waves that the mesh misses, so their shares, and those of the lowest frequencies, depend on the mesh. The four-phonon rates are sampled at random, so the lifetime and share of a mode that is scattered mostly that way can be far off.", "It would be 20% higher without four-phonon scattering, the same with one isotope of each element, and 1% lower by relaxation times, which treat every collision as resisting the flow. Tunnelling between modes gives 31% of it, or 0.39 W/(m K), which is left out of the shares of the heat above. Our own correction for the longest sound waves, which phono3py's mesh samples poorly, gives 10% of the conductivity. In grains of 100 nm, whose walls scatter every phonon, it is 1.08 W/(m K), or 87% as much. That includes 0.39 W/(m K) of tunnelling, which was calculated again with the walls' scattering added to the modes' widths. Of the heat in those grains, tunnelling aside, half is carried below 47 cm⁻¹ and nine tenths below 171, and the lowest three branches carry 63%. With tunnelling, the conductivity within such a grain is 1.24 W/(m K) along a, 1.11 along b and 0.90 along c. Tunnelling isn't calculated again for the mean values without four-phonon scattering and with one isotope of each element, but is held at 0.39 W/(m K).", "By the fitted force constants, the lowest optical mode at Γ is 53 cm⁻¹, moving the atoms mostly along a, with 55% of its kinetic energy on Ti, 34% on Ag and 11% on S; and the lowest mode of the waves that double the cell, at q = (0, 1/2, 1/2), is 41 cm⁻¹, moving the atoms mostly along a, with 41% of its kinetic energy on Ti, 32% on S (23% on S1) and 22% on Ag. A mode can be low because its atoms are heavy, so these shares needn't show which atom is held most loosely.", "At 600 K its phonons are strongly damped. Heat then also shifts their frequencies, which is left out, and can change the value by a third or more.", "A separate calculation of its harmonic spectrum, by frozen waves, found no imaginary mode at its own wavevectors.", "The remaining notes are on the crystal's structure and ground state.", "The crystal's relaxation began in space group C2 with 14 atoms in the primitive cell, and ended within 0.03 Å of the higher symmetry of space group I2_12_12_1.", "Calculated moments can open a gap as narrow as this crystal's in one that is really a metal, as r²SCAN's do in TaSe₂, though a real gap may also be wider."]}, "run_times": {"this_property": ["Drawing of randomly displaced supercells: 3 s on 4 vCPUs (Intel Xeon).", "r²SCAN single point, 54 runs (spin-polarised): from 85 s (84 atoms, 16 k-points) to 12 min (140 atoms, 16 k-points) on 16 vCPUs, summing to 4.9 h.", "phono3py and FourPhonon, phonon Boltzmann transport with three-phonon scattering and randomly sampled four-phonon processes, after a fit of force constants to given forces (14 atoms, 630 three-phonon q-points): 4.5 min on 16 vCPUs (AMD EPYC).", "Together these used 79 vCPU-hours."]}}